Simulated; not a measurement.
{"formula": "Mg2SnO4", "space_group": "P4_122", "property": "spin–orbit splittings at the band edges", "method": {"name": "r²SCAN with spin–orbit coupling", "program": "dft", "known_error": "In our tests on 11 semiconductors with no atom heavier than tellurium, r²SCAN's split-off energies were typically 5% under the measured ones (in Carrier and Wei, arXiv:cond-mat/0403409), while its gaps are usually too narrow, and its spin splittings have had only one test against measurement (Sakano et al., arXiv:1205.3005)."}, "notes": ["The bands, and so the gap, were made self-consistent with spin–orbit coupling, with no atom moved.", "The remaining notes are on the crystal's structure and ground state.", "The gap in r²SCAN is typically 20 to 30% too narrow, by our tests."], "structure": {"cell": {"a": 6.113, "c": 8.635}, "sites": [["Mg", "4a", 0, 0.2326, 0], ["Mg", "4c", 0.251, 0.251, 0.375], ["Sn", "4b", 0.5, 0.2343, 0], ["O", "8d", 0.0132, 0.2532, 0.7578], ["O", "8d", 0.2552, 0.4782, 0.9905]], "relaxed_in": "r²SCAN", "starting_structure": "a calculated one from the Alexandria database"}, "values": {"r²SCAN_gap_without_the_coupling_eV": 3.77, "r²SCAN_gap_with_the_coupling_eV": 3.77, "valence_top_at": "X", "conduction_bottom_at": "Γ", "valence_spin_splitting_meV": 0, "valence_spin_splitting_coefficient_α_eV_Å": "under 0.05", "conduction_spin_splitting_meV": 0, "conduction_spin_splitting_coefficient_α_eV_Å": "under 0.05"}, "ground_state": {"method": "r²SCAN", "program": "dft", "energy_above_hull_meV_per_atom": 0, "magnetic_order": "none"}, "notes_on_the_results": {"notes": ["Without the coupling, neither edge is a threefold level that lies clear of the other bands, so no split-off energy is given.", "Spins at the valence edge: the band's two branches lie within 1 meV of each other. Near X they have no splitting that is linear in k, or one with a coefficient under 0.05 eV Å.", "Spins at the conduction edge: the band's two branches lie within 1 meV of each other. Near Γ they have no splitting that is linear in k, or one with a coefficient under 0.05 eV Å."]}, "run_times": {"this_property": ["r²SCAN+SOC single point with band energies (28 atoms, 36 k-points, with a search for the band edges over many further k-points): 73 s on 16 vCPUs (AMD EPYC)."]}}